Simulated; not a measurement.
{"formula": "KTl3Pu2Se6", "space_group": "C2/m", "property": "altermagnetism and spin splitting", "method": {"name": "r²SCAN+rVV10", "program": "dft", "known_error": "Its classing of a given order agreed with a second analysis for all 137 antiferromagnets in our tests, so it is as sure as the calculated order and structure."}, "notes": ["These values belong to the calculated collinear order, which may well not be the real one, and another order would have others.", "The values leave out spin–orbit coupling.", "The remaining notes are on the crystal's structure and ground state.", "A partly filled 5f shell has several states in r²SCAN, and a calculation can end in one that is up to 0.1 eV per atom above the lowest, with another gap and another ranking of the magnetic orders.", "The moments on plutonium are the spins alone, without the orbital moment, which opposes the spin and is usually as large or larger. The real moments on plutonium, and their order, may be quite different, or they may vanish. With five 5f electrons plutonium's real moment is about 1 μB at most, and with six it is zero, so a larger spin here doesn't mean a larger real moment.", "r²SCAN puts the filled 5f levels of plutonium too high and the empty ones too low, so the real gap may be much wider than r²SCAN's.", "r²SCAN+rVV10 can choose the wrong magnetic order, or give one to a crystal that really has none."], "caution": "The crystal's structure or ground state is in some doubt; see the notes after the results.", "structure": {"cell": {"a": 19.442, "b": 4.275, "c": 8.978, "beta": 104.54}, "sites": [["K", "2a", 0, 0, 0], ["Tl", "2c", 0, 0, 0.5], ["Tl", "4i", 0.3429, 0, 0.1704], ["Pu", "4i", 0.3284, 0, 0.6687], ["Se", "4i", 0.1769, 0, 0.1229], ["Se", "4i", 0.1758, 0, 0.5547], ["Se", "4i", 0.4716, 0, 0.7248]], "relaxed_in": "r²SCAN+rVV10", "starting_structure": "a calculated one from the Alexandria database"}, "values": {"is_altermagnet": false, "largest_spin_moment_within_a_sphere_μB": 4.32}, "ground_state": {"method": "r²SCAN+rVV10", "program": "dft", "energy_above_hull_meV_per_atom": 49, "magnetic_order": "antiferromagnetic"}, "notes_on_the_results": {"notes": ["In the calculated order, spins are parallel out to 7.41 Å, and opposed in all of the Pu–Pu pairs at 7.64 Å and in none at 7.74 Å. The real crystal's pattern can be another.", "It isn't an altermagnet, since a translation takes one spin's atoms to the other's, which makes the two spins' bands the same at every k-point. None of the orders that were searched is one.", "The remaining notes are on the crystal's structure and ground state.", "The ground state's band edges weren't searched for again with spin–orbit coupling, so its gap with that may be too wide."]}}